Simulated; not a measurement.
{"material": "amorphous SiO₂/largely crystalline HfO₂ with an oxide layer of 50% Ba and 50% W", "family": "dipole layers between amorphous silica and largely crystalline hafnia", "design": {"dopant": "Ba", "codopant": "W", "share": 50}, "added_cations_1e14_per_cm2": {"Ba": 3.63, "W": 3.63}, "method": "Learned potentials made this structure. NEP89 quenched the two films, and PET-MAD relaxed them, and then, with every mass set to 25 u, melted the middle of the stack at 5000 K, held it at 3200 K for 4.5 ps, cooled it to 1400 K in 9 ps and then to 100 K, and relaxed it. r²SCAN at 500 eV (PAW, Γ point, dipole correction) then relaxed it for up to 12 steps, towards 0.12 eV/Å. Atoms tagged 0 stayed where the potentials put them, and those tagged 2 moved as one body. The undoped stacks' and crystalline oxides' values were calculated beforehand in the DFT code, with the same PAW files. A threshold shift is the vacuum step of a blank, which is the same stack with a layer of HfO₂, less this stack's.", "check_against_measurements": "This method missed its check: for six elements, differences between mean shifts were 0.32 V off, where 0.25 was allowed and predicting no change gives 0.44. That supports a large change's direction, and not its size. The other quantities are unchecked. No measured shift was compared for Ba. No measured shift was compared for W.", "limits": "There is no silicon channel, gate metal or fixed charge, and the layer was put at the interface by hand. The potentials have no explicit long-range electrostatics. PET-MAD's energies favour large dipoles more than r²SCAN's do, so it probably exaggerates differences between layers. The slab's free faces can set its gap. The melt's height is fixed by an assumed volume for each oxide, which the added thickness mostly repeats.", "note": "This is one small glass. Its step scatters from glass to glass by 0.6 to 1.2 V, depending on the layer, so only the mean of many is a prediction. A state's shares are as the DFT code divides it among the atoms, and another division would give other shares.", "zero_of_the_shifts": "The blank only adds HfO₂ to HfO₂, which should shift nothing, yet its vacuum step lies 0.26 ± 0.05 V from that of the stack with no layer, for an unknown cause. So the zero of these shifts is unsure by about that much, and those from the blank were mostly more negative than the measured ones.", "threshold_shift_of_all_cells_V": {"mean": -0.804, "standard_error": 0.086, "cells": 128, "mean_from_the_stack_with_no_layer": -0.54}, "r2SCAN": {"vacuum_step_hafnia_less_silica_eV": -1.871, "slab_gap_eV": 2.173, "highest_filled_state_shares": {"Si": 0.04, "O": 0.94, "Hf": 0.0, "Ba": 0.02, "W": 0.0}, "lowest_empty_state_shares": {"Si": 0.01, "O": 0.37, "Hf": 0.05, "Ba": 0.01, "W": 0.56}, "threshold_shift_V": 0.039, "largest_force_left_eV_per_angstrom": 0.116, "dopants": {"Ba": {"effective_coordination_number": 6.05, "oxygen_bond_angstrom": 2.73, "share_of_its_oxygens_on_Si": 0.44, "share_of_its_oxygens_on_Hf": 0.24}, "W": {"effective_coordination_number": 4.41, "oxygen_bond_angstrom": 1.826, "share_of_its_oxygens_on_Si": 0.3, "share_of_its_oxygens_on_Hf": 0.3}}, "Si_O_Si_bridges": 44, "oxygens_on_one_Si": 8, "O_O_bonds": 0}, "structure_from_the_learned_potentials": {"cell_angstrom": [10.5, 10.5, 30.0], "elements": "Si O O O O Si O Si O O O O O O O O Si O O O O Si Si O Si Si Si Si O O O O O O O O O Si O O O Si Si O O O Si O Si Si Si Si O O Si O O O O O O O Si Si O O Si Si O Si O O Hf O O O Hf O O Hf O Hf Hf Hf O O O Hf Hf Hf O O O O O O O O O O O Hf O Hf Hf O O O Hf Hf O Hf O Hf O O O O O Hf Hf O O O O O Hf O O O O Hf Hf O Hf O O O O O O O Hf Hf Ba O O O O O O Ba O W O O O O O O O W W Ba Ba O O W", "tags": "111110011001101000000000011101110111111111001001100110110110101100000001212111111121211212121212122122221121111111212222212221112212211122221222111111111111111111111111", "positions_angstrom": [[0.927, 9.607, 13.357], [5.932, 3.347, 10.94], [5.364, 0.444, 15.601], [4.126, 6.652, 10.357], [4.056, 10.389, 10.35], [8.188, 0.898, 6.71], [1.486, 5.811, 5.061], [2.643, 0.197, 11.059], [10.389, 5.511, 12.913], [5.612, 6.841, 7.058], [10.018, 4.666, 8.32], [8.161, 3.358, 9.666], [6.749, 3.543, 13.424], [2.063, 1.444, 7.681], [8.748, 9.233, 10.335], [3.98, 1.221, 5.732], [5.26, 0.381, 6.303], [0.76, 6.857, 7.376], [5.217, 0.581, 7.904], [10.128, 4.132, 5.814], [8.543, 2.496, 7.037], [6.962, 6.324, 7.856], [1.515, 7.2, 5.97], [6.756, 0.891, 5.898], [4.861, 9.972, 9.012], [2.784, 5.922, 10.619], [9.353, 2.426, 10.23], [7.955, 2.916, 14.29], [9.312, 0.175, 5.736], [2.654, 1.742, 11.519], [7.565, 5.427, 11.463], [2.866, 4.282, 10.763], [3.102, 7.544, 6.184], [10.198, 10.153, 12.472], [4.144, 3.413, 12.878], [2.273, 9.862, 12.424], [6.267, 9.395, 9.631], [10.47, 3.893, 12.684], [1.53, 10.432, 9.924], [10.318, 1.703, 9.116], [6.51, 5.39, 9.114], [5.666, 2.826, 12.458], [1.259, 4.335, 5.774], [4.125, 8.691, 8.319], [1.526, 5.982, 9.589], [7.865, 5.227, 6.991], [2.407, 1.551, 6.051], [0.598, 7.997, 13.579], [1.126, 6.503, 13.208], [0.943, 5.465, 8.197], [9.067, 4.085, 7.069], [7.771, 9.169, 9.03], [5.562, 1.278, 12.896], [0.387, 9.993, 7.6], [8.781, 10.232, 11.665], [9.439, 3.177, 13.667], [1.448, 0.438, 5.355], [8.665, 1.257, 11.128], [7.755, 1.356, 14.536], [7.754, 7.709, 8.289], [10.287, 3.371, 11.174], [8.077, 10.421, 8.055], [7.078, 4.43, 10.348], [2.79, 3.281, 11.975], [0.643, 8.482, 5.418], [5.111, 9.277, 5.979], [0.287, 9.986, 5.977], [4.492, 8.036, 6.862], [2.027, 2.975, 5.317], [0.948, 0.635, 8.601], [1.867, 4.512, 7.278], [1.549, 3.514, 13.028], [8.456, 9.688, 23.4], [0.784, 2.588, 20.911], [4.575, 9.681, 24.887], [5.961, 2.578, 21.037], [10.131, 0.908, 20.808], [8.736, 0.761, 19.418], [8.793, 8.028, 19.28], [2.263, 6.158, 19.547], [4.534, 6.385, 15.469], [4.88, 7.926, 20.811], [0.621, 0.926, 24.498], [2.284, 9.589, 19.496], [7.341, 0.939, 23.117], [8.728, 6.222, 21.25], [9.756, 10.256, 16.887], [5.873, 0.934, 24.511], [7.502, 6.283, 19.548], [3.213, 6.172, 23.406], [3.477, 9.645, 21.231], [1.766, 9.674, 24.925], [6.014, 6.224, 20.98], [4.575, 6.176, 24.888], [3.494, 6.208, 21.206], [1.768, 6.171, 24.925], [8.542, 2.897, 17.902], [7.02, 6.188, 24.939], [1.77, 2.673, 24.924], [0.788, 6.166, 21.046], [4.625, 4.431, 22.923], [0.623, 7.924, 24.502], [4.621, 0.929, 22.926], [0.622, 4.424, 24.501], [2.349, 2.738, 19.616], [6.244, 0.781, 19.215], [4.578, 2.683, 24.88], [6.584, 4.366, 19.374], [7.438, 2.45, 19.557], [10.168, 7.907, 20.78], [0.93, 0.898, 18.82], [4.841, 0.873, 20.808], [9.133, 5.02, 19.101], [10.189, 4.469, 20.746], [9.868, 0.938, 22.914], [3.464, 2.671, 21.28], [9.873, 7.933, 22.918], [4.626, 7.924, 22.928], [9.826, 9.688, 24.872], [5.872, 4.434, 24.513], [8.458, 6.187, 23.406], [6.025, 9.65, 21.154], [7.343, 7.936, 23.121], [7.021, 2.685, 24.933], [7.018, 9.685, 24.93], [8.767, 9.625, 21.33], [5.013, 4.405, 20.8], [6.278, 8.028, 19.151], [2.094, 0.924, 23.11], [9.827, 6.182, 24.879], [8.741, 2.768, 21.13], [8.456, 2.688, 23.402], [3.211, 9.675, 23.408], [0.781, 9.743, 20.898], [7.486, 9.645, 19.754], [1.08, 7.877, 19.24], [9.87, 4.436, 22.917], [2.099, 7.923, 23.116], [7.343, 4.441, 23.122], [2.095, 4.424, 23.111], [3.66, 4.341, 19.321], [9.829, 2.684, 24.874], [5.874, 7.931, 24.515], [3.211, 2.676, 23.403], [3.318, 1.5, 14.624], [7.597, 9.785, 12.636], [2.558, 6.214, 17.434], [3.409, 3.828, 16.004], [1.809, 5.997, 14.616], [10.188, 5.147, 16.532], [7.648, 6.09, 17.358], [4.952, 8.625, 16.798], [7.915, 3.9, 15.612], [8.677, 4.573, 17.155], [5.21, 9.189, 13.668], [1.217, 2.007, 16.341], [1.17, 4.409, 19.264], [2.294, 9.759, 17.312], [2.212, 6.51, 12.062], [7.302, 9.136, 15.343], [3.424, 0.94, 19.337], [3.067, 5.528, 15.875], [0.881, 0.409, 16.956], [9.39, 7.88, 16.054], [6.008, 7.397, 11.776], [1.145, 10.227, 14.837], [3.609, 7.999, 19.234], [6.446, 10.328, 14.254]]}, "structure_after_r2SCAN": {"cell_angstrom": [10.5, 10.5, 30.0], "elements": "Si O O O O Si O Si O O O O O O O O Si O O O O Si Si O Si Si Si Si O O O O O O O O O Si O O O Si Si O O O Si O Si Si Si Si O O Si O O O O O O O Si Si O O Si Si O Si O O Hf O O O Hf O O Hf O Hf Hf Hf O O O Hf Hf Hf O O O O O O O O O O O Hf O Hf Hf O O O Hf Hf O Hf O Hf O O O O O Hf Hf O O O O O Hf O O O O Hf Hf O Hf O O O O O O O Hf Hf Ba O O O O O O Ba O W O O O O O O O W W Ba Ba O O W", "tags": "111110011001101000000000011101110111111111001001100110110110101100000001212111111121211212121212122122221121111111212222212221112212211122221222111111111111111111111111", "positions_angstrom": [[0.982, 9.497, 13.285], [5.989, 3.28, 10.902], [5.616, 0.384, 15.604], [4.197, 6.587, 10.256], [4.079, 10.376, 10.354], [8.188, 0.898, 6.71], [1.486, 5.811, 5.061], [2.661, 0.166, 11.039], [10.494, 5.424, 12.89], [5.612, 6.841, 7.058], [10.018, 4.666, 8.32], [8.219, 3.353, 9.7], [6.935, 3.388, 13.333], [2.063, 1.444, 7.681], [8.801, 9.213, 10.284], [3.98, 1.221, 5.732], [5.26, 0.381, 6.303], [0.76, 6.857, 7.376], [5.217, 0.581, 7.904], [10.128, 4.132, 5.814], [8.543, 2.496, 7.037], [6.962, 6.324, 7.856], [1.515, 7.2, 5.97], [6.756, 0.891, 5.898], [4.861, 9.972, 9.012], [2.867, 5.853, 10.557], [9.391, 2.398, 10.247], [8.112, 2.764, 14.232], [9.312, 0.175, 5.736], [2.707, 1.688, 11.549], [7.559, 5.396, 11.484], [2.98, 4.218, 10.748], [3.102, 7.544, 6.184], [10.248, 10.075, 12.441], [4.278, 3.308, 12.865], [2.328, 9.781, 12.379], [6.278, 9.396, 9.626], [10.605, 3.806, 12.682], [1.536, 10.43, 9.921], [10.313, 1.687, 9.104], [6.552, 5.376, 9.117], [5.789, 2.714, 12.41], [1.259, 4.335, 5.774], [4.125, 8.691, 8.319], [1.559, 5.914, 9.596], [7.865, 5.227, 6.991], [2.407, 1.551, 6.051], [0.664, 7.895, 13.489], [1.241, 6.414, 13.149], [0.943, 5.465, 8.197], [9.067, 4.085, 7.069], [7.778, 9.168, 9.013], [5.681, 1.166, 12.851], [0.387, 9.993, 7.6], [8.838, 10.178, 11.622], [9.614, 3.058, 13.685], [1.448, 0.438, 5.355], [8.71, 1.225, 11.153], [7.944, 1.195, 14.448], [7.754, 7.709, 8.289], [10.383, 3.293, 11.178], [8.077, 10.421, 8.055], [7.108, 4.41, 10.347], [2.916, 3.23, 11.971], [0.643, 8.482, 5.418], [5.111, 9.277, 5.979], [0.287, 9.986, 5.977], [4.492, 8.036, 6.862], [2.027, 2.975, 5.317], [0.948, 0.635, 8.601], [1.867, 4.512, 7.278], [1.688, 3.487, 13.026], [8.837, 9.488, 23.198], [1.153, 2.401, 20.735], [4.956, 9.481, 24.684], [6.325, 2.38, 20.85], [10.502, 0.714, 20.606], [9.072, 0.568, 19.264], [9.14, 7.831, 19.076], [2.616, 5.96, 19.365], [4.794, 6.147, 15.18], [5.234, 7.735, 20.606], [1.002, 0.726, 24.295], [2.61, 9.401, 19.31], [7.722, 0.739, 22.915], [9.094, 6.025, 21.055], [9.974, 10.027, 16.888], [6.254, 0.734, 24.309], [7.846, 6.099, 19.362], [3.594, 5.972, 23.204], [3.839, 9.456, 21.028], [2.147, 9.474, 24.723], [6.369, 6.025, 20.784], [4.956, 5.975, 24.686], [3.863, 6.01, 21.009], [2.149, 5.971, 24.723], [8.96, 2.688, 17.758], [7.402, 5.987, 24.737], [2.152, 2.472, 24.722], [1.151, 5.966, 20.858], [5.006, 4.231, 22.721], [1.004, 7.724, 24.3], [5.002, 0.729, 22.723], [1.004, 4.224, 24.298], [2.694, 2.54, 19.422], [6.583, 0.587, 19.021], [4.959, 2.483, 24.678], [6.941, 4.163, 19.164], [7.792, 2.238, 19.373], [10.518, 7.708, 20.579], [1.237, 0.683, 18.698], [5.193, 0.679, 20.598], [9.487, 4.854, 18.902], [10.548, 4.274, 20.545], [10.249, 0.738, 22.711], [3.832, 2.472, 21.073], [10.254, 7.733, 22.716], [5.007, 7.724, 22.726], [10.207, 9.488, 24.669], [6.253, 4.234, 24.311], [8.84, 5.987, 23.204], [6.386, 9.456, 20.963], [7.724, 7.736, 22.918], [7.402, 2.485, 24.731], [7.399, 9.485, 24.728], [9.127, 9.409, 21.126], [5.375, 4.203, 20.591], [6.615, 7.835, 18.959], [2.476, 0.724, 22.907], [10.208, 5.982, 24.677], [9.109, 2.583, 20.932], [8.838, 2.488, 23.2], [3.592, 9.475, 23.206], [1.141, 9.534, 20.732], [7.832, 9.451, 19.558], [1.424, 7.675, 19.054], [10.251, 4.236, 22.715], [2.48, 7.722, 22.914], [7.724, 4.241, 22.92], [2.476, 4.223, 22.909], [4.013, 4.142, 19.126], [10.21, 2.484, 24.671], [6.255, 7.731, 24.313], [3.592, 2.476, 23.2], [3.512, 1.266, 14.518], [7.652, 9.68, 12.57], [2.934, 6.039, 17.256], [3.574, 3.637, 15.773], [1.969, 5.956, 14.549], [10.417, 4.907, 16.26], [7.951, 5.914, 17.205], [5.165, 8.382, 16.614], [7.997, 3.692, 15.581], [8.957, 4.365, 17.008], [5.269, 9.121, 13.726], [1.384, 1.834, 16.249], [1.518, 4.216, 19.067], [2.551, 9.592, 17.122], [2.33, 6.442, 12.013], [7.477, 8.977, 15.257], [3.766, 0.744, 19.13], [3.315, 5.35, 15.662], [1.092, 0.207, 16.803], [9.58, 7.69, 15.943], [6.039, 7.384, 11.724], [1.226, 10.079, 14.777], [3.943, 7.813, 19.046], [6.609, 10.214, 14.23]]}, "run_times": ["melt and quench of 2 cells with the learned potential PET-MAD, 64 runs (168 atoms): 2,217 to 6,016 s each on 4 vCPUs (AMD EPYC, Intel Xeon).", "r²SCAN relaxation, 128 runs (168 atoms): 144 to 1,282 s each on 16 vCPUs (AMD EPYC, Intel Xeon).", "HSE06 single point, 4 runs (168 atoms): 447 to 1,241 s each on 16 vCPUs (AMD EPYC, Intel Xeon)."]}